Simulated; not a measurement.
{"material": "Hf0.5Zr0.5O2 with Al on 9.38% of the cation sites and V on 9.38% of the cation sites, stress-free", "wanted": "its permittivity, stiffness and piezoelectric constants", "series": ["Hf0.5Zr0.5O2 with n Al on cation sites and n V on cation sites, in a cell of 32 formula units, stress-free: the number n changes", "Fluorite oxides with 3 Al on cation sites and 3 V on cation sites, in a cell of 32 formula units, stress-free: the host changes", "Hf0.5Zr0.5O2 with 3 X on cation sites and 3 V on cation sites, in a cell of 32 formula units, stress-free: the element X changes"], "method": "Plane-wave PAW DFT in our DFT code, at 0 K, in a neutral periodic cell of 32 formula units, Hf13Zr13Al3V3O64, with a smooth cutoff centred at 570 eV (510 in HSE06). Structures were searched with the learned potential PET-MAD, and relaxed on the forces of r²SCAN+rVV10. The cations are in one fixed quasi-random arrangement. The search for the tetragonal phase leans against forms in which Hf and Zr lose their eighth bond, so such a form can lie lower. The cell's edges are relaxed and its angles held, but for the monoclinic one. Values in r²SCAN, PBEsol, LDA and HSE06 are each relaxed again in that functional, on its own lattice. Gaps are between the last filled and the first empty level on four k-points that include Γ, after a search for lower electronic states. Optical permittivities and Born charges are by perturbation theory, on k-points that our DFT code refines. The ions' harmonic response, the stiffness and the Berry phases are by finite differences on the k-point (¼, ¼, ¼), and in HSE06 on those four points.", "definitions": "Permittivities are relative and at fixed strain, stiffnesses are at fixed field, and piezoelectric constants are the proper ones. All are those of one domain, with no part from moving walls, hopping defects or a change of phase. Axes 1, 2 and 3 are x, y and z, which lie along or near each cell's a, b and c. In the polar phase a is the long axis, and c points along the polarisation as counted from the fluorite structure. The tetragonal phase has a cell like the fluorite's, and its fourfold axis is that of its largest shift, which is usually a. d33f is along c, with the plane across it clamped. A mean is a third of the trace. The effective polar frequency is that at which one vibration with all the Born charges' strength would give the ions' part of the permittivity. The shifts are means along axis 3, for a field or a strain along it, and linearity is tested only there. Coordinations are Hoppe's effective ones.", "known_errors": ["Mean errors of r²SCAN+rVV10 against measurements at room temperature, with marks that were set beforehand: monoclinic and polar fluorites' static permittivity, 17% on 4 values (mark 25%); bulk yttria-stabilised zirconia's static permittivity, 21% on 4 values (mark 20%) and 44% on 1 change with doping, which misses; doped tetragonal and cubic films' static permittivity, 41% on 6 values (mark 25%), which misses; yttria-stabilised zirconia's optical permittivity, 9% on 1 value (mark 10%).", "For HfO2 and its alloys alone, the sizes were off by these amounts: static permittivity −31 to +145% (8 values).", "For ZrO2 and its alloys alone, the sizes were off by these amounts: static permittivity −11 to +27% (6 values); optical permittivity +9% (1 value).", "Laboratories differ by up to about half on these permittivities. Stiffnesses, piezoelectric constants, strained films and uncompensated vacancies weren't checked against measurements.", "Against denser k-meshes, in one or two doped cells, the semilocal permittivities, stiffnesses and e33 moved by 0.2% at most, and the shears' e by under 2%, but the one k-point splits tetragonal HfO2's two equal principal values by up to 6%.", "In 16 polar cells VASP, along our DFT code's patterns of shifts, differed on average by 2.9% in the ions' part of ε33, 3.7% in e33 and 0.6% in C33.", "In 3 doped hafnias, the standard deviation between two or three quasi-random arrangements was 0 to 2% in the monoclinic phase's mean static permittivity, 1 to 5% in the polar one's, 18 to 39% in the tetragonal one's and 7 to 43% in e33.", "In 5 doped zirconias, the standard deviation between two or three quasi-random arrangements was 0 to 1% in the monoclinic phase's mean static permittivity, 1 to 10% in the polar one's, 2 to 7% in the tetragonal one's and 3 to 32% in e33."], "doubts": ["Some of these results are doubtful; see the notes after them."], "phases": {"polar orthorhombic (Pca2₁)": {"mean_static_permittivity": {"r²SCAN+rVV10": 42.3, "PBEsol": 32.5, "LDA": 32.1}, "static_permittivity_11_22_33": {"r²SCAN+rVV10": [45.5, 33.0, 48.5], "PBEsol": [32.6, 30.7, 34.0], "LDA": [30.0, 30.5, 35.8]}, "mean_optical_permittivity": {"r²SCAN+rVV10": 5.07, "PBEsol": 5.53, "LDA": 5.65}, "e33_C_per_m2": {"r²SCAN+rVV10": -1.68, "PBEsol": -0.4, "LDA": -1.66}, "e31_C_per_m2": {"r²SCAN+rVV10": -4.99, "PBEsol": -1.85, "LDA": -1.78}, "e32_C_per_m2": {"r²SCAN+rVV10": -2.96, "PBEsol": -1.2, "LDA": -2.33}, "e15_C_per_m2": {"r²SCAN+rVV10": -1.75, "PBEsol": -0.43, "LDA": -0.38}, "e24_C_per_m2": {"r²SCAN+rVV10": 0.87, "PBEsol": 0.6, "LDA": 0.74}, "d33_pm_per_V": {"r²SCAN+rVV10": 2.2, "PBEsol": 1.3, "LDA": -3.4}, "d31_pm_per_V": {"r²SCAN+rVV10": -25.1, "PBEsol": -7.4, "LDA": -2.0}, "d32_pm_per_V": {"r²SCAN+rVV10": -4.9, "PBEsol": -1.6, "LDA": -5.6}, "d15_pm_per_V": {"r²SCAN+rVV10": -52.4, "PBEsol": -10.8, "LDA": -10.0}, "d24_pm_per_V": {"r²SCAN+rVV10": 12.5, "PBEsol": 8.1, "LDA": 9.0}, "d33f_pm_per_V": {"r²SCAN+rVV10": -4.38, "PBEsol": -1.18, "LDA": -5.38}, "C11_C22_C33_GPa": {"r²SCAN+rVV10": [198, 329, 359], "PBEsol": [252, 328, 325], "LDA": [315, 354, 354]}, "C23_C13_C12_GPa": {"r²SCAN+rVV10": [129, 68, 75], "PBEsol": [116, 71, 101], "LDA": [124, 102, 134]}, "C44_C55_C66_GPa": {"r²SCAN+rVV10": [71, 38, 80], "PBEsol": [65, 49, 69], "LDA": [70, 46, 89]}, "Hill_bulk_and_shear_moduli_GPa": {"r²SCAN+rVV10": [150, 72], "PBEsol": [158, 73], "LDA": [192, 77]}, "gap_eV": {"r²SCAN+rVV10": 2.06, "PBEsol": 1.81, "LDA": 1.68}, "lattice_constants_A": {"r²SCAN+rVV10": [5.284, 4.974, 5.025], "PBEsol": [5.264, 4.968, 5.026], "LDA": [5.197, 4.926, 4.971]}, "no_value": {"r²SCAN": "It relaxed to a structure nearer to the Pbcn phase. It ended 0.14 Å rms from the pure Pbcn phase, with 0 atoms over 0.7 Å from its sites, and 1% of the way to the monoclinic phase.", "HSE06": "It relaxed to a structure nearer to the Pbcn phase. It ended 0.15 Å rms from the pure Pbcn phase, with 0 atoms over 0.7 Å from its sites, and 1% of the way to the monoclinic phase."}, "what_explains_them_in_r²SCAN+rVV10": {"volume_per_cation_site_A3": 33.02, "density_g_per_cm3": 7.487, "by_element": {"Al": {"coordination": 4.9, "bond_A": 1.909, "bader_charge_e": 2.59, "mean_born_charge_e": 3.38, "shift_against_O_pm_per_MV_per_cm": 1.07, "shift_against_O_pm_per_percent_of_strain": -0.85}, "Hf": {"coordination": 6.2, "bond_A": 2.106, "bader_charge_e": 2.73, "mean_born_charge_e": 5.32, "shift_against_O_pm_per_MV_per_cm": 2.57, "shift_against_O_pm_per_percent_of_strain": -0.94}, "Zr": {"coordination": 6.4, "bond_A": 2.125, "bader_charge_e": 2.69, "mean_born_charge_e": 5.36, "shift_against_O_pm_per_MV_per_cm": 1.58, "shift_against_O_pm_per_percent_of_strain": -1.31}, "V": {"coordination": 4.5, "bond_A": 1.813, "bader_charge_e": 2.36, "mean_born_charge_e": 5.5, "shift_against_O_pm_per_MV_per_cm": 4.63, "shift_against_O_pm_per_percent_of_strain": -1.43}, "O": {"coordination": 2.9, "bond_A": 2.047, "bader_charge_e": -1.33, "mean_born_charge_e": -2.58}}, "largest_shear_stress_that_the_held_shape_leaves_GPa": 1.0, "anions'_mean_polar_shift_A": 0.183, "effective_polar_frequency_per_cm": 222, "ions'_part_of_the_permittivity_33": {"linear": 43.4, "between fields of ±1 MV/cm": 59.8}, "with_the_ions_clamped": {"e33_C_per_m2": 0.49, "C33_GPa": 446}, "ions'_part_of_e33_C_per_m2": {"linear": -2.17, "between strains of ±0.5%": -2.25}}}, "tetragonal (P4₂/nmc)": {"mean_static_permittivity": {"r²SCAN+rVV10": 27.8, "r²SCAN": 27.9, "PBEsol": 28.9, "LDA": 29.5, "HSE06": 26.9}, "static_permittivity's_principal_values": {"r²SCAN+rVV10": [18.4, 27.9, 37.2], "r²SCAN": [18.5, 27.3, 38.0], "PBEsol": [19.5, 28.4, 38.9], "LDA": [19.4, 28.6, 40.4], "HSE06": [18.1, 25.7, 36.9]}, "mean_optical_permittivity": {"r²SCAN+rVV10": 4.97, "r²SCAN": 4.92, "PBEsol": 5.41, "LDA": 5.46, "HSE06": 4.55}, "Hill_bulk_and_shear_moduli_GPa": {"r²SCAN+rVV10": [166, 65]}, "gap_eV": {"r²SCAN+rVV10": 2.45, "r²SCAN": 2.44, "PBEsol": 2.12, "LDA": 2.12, "HSE06": 3.78}, "lattice_constants_A": {"r²SCAN+rVV10": [5.25, 5.014, 5.031], "r²SCAN": [5.281, 5.024, 5.049], "PBEsol": [5.242, 5.012, 5.03], "LDA": [5.172, 4.976, 4.984], "HSE06": [5.28, 5.018, 5.046]}, "share_of_Hf_and_Zr_with_eight_bonds_of_those_that_vacancies_allow": {"r²SCAN+rVV10": 0.38, "r²SCAN": 0.27, "PBEsol": 0.31, "LDA": 0.42, "HSE06": 0.23}, "what_explains_them_in_r²SCAN+rVV10": {"volume_per_cation_site_A3": 33.11, "density_g_per_cm3": 7.466, "by_element": {"Al": {"coordination": 4.2, "bond_A": 1.823, "bader_charge_e": 2.59, "mean_born_charge_e": 3.24, "shift_against_O_pm_per_MV_per_cm": 1.01}, "Hf": {"coordination": 6.4, "bond_A": 2.117, "bader_charge_e": 2.73, "mean_born_charge_e": 5.25, "shift_against_O_pm_per_MV_per_cm": 1.28}, "Zr": {"coordination": 6.3, "bond_A": 2.126, "bader_charge_e": 2.69, "mean_born_charge_e": 5.37, "shift_against_O_pm_per_MV_per_cm": 1.31}, "V": {"coordination": 4.5, "bond_A": 1.794, "bader_charge_e": 2.36, "mean_born_charge_e": 5.38, "shift_against_O_pm_per_MV_per_cm": 0.86}, "O": {"coordination": 2.8, "bond_A": 2.034, "bader_charge_e": -1.33, "mean_born_charge_e": -2.56}}, "largest_shear_stress_that_the_held_shape_leaves_GPa": 0.7, "anions'_mean_tetragonal_shift_along_a_b_c_A": [0.39, 0.06, 0.02], "effective_polar_frequency_per_cm": 280, "ions'_part_of_the_permittivity_33": {"linear": 31.0, "between fields of ±1 MV/cm": 31.1}}}, "monoclinic (P2₁/c)": {"mean_static_permittivity": {"r²SCAN+rVV10": 20.6, "r²SCAN": 20.8, "PBEsol": 21.5, "LDA": 21.0, "HSE06": 20.1}, "static_permittivity's_principal_values": {"r²SCAN+rVV10": [16.1, 21.9, 23.9], "r²SCAN": [16.3, 22.0, 24.1], "PBEsol": [16.9, 22.9, 24.8], "LDA": [16.3, 22.4, 24.1], "HSE06": [15.9, 21.2, 23.3]}, "mean_optical_permittivity": {"r²SCAN+rVV10": 4.88, "r²SCAN": 4.84, "PBEsol": 5.33, "LDA": 5.39, "HSE06": 4.46}, "Hill_bulk_and_shear_moduli_GPa": {"r²SCAN+rVV10": [195, 83]}, "gap_eV": {"r²SCAN+rVV10": 2.32, "r²SCAN": 2.35, "PBEsol": 2.0, "LDA": 1.92, "HSE06": 3.7}, "lattice_constants_A": {"r²SCAN+rVV10": [5.34, 5.074, 5.061], "r²SCAN": [5.359, 5.089, 5.073], "PBEsol": [5.323, 5.07, 5.073], "LDA": [5.263, 5.025, 5.04], "HSE06": [5.352, 5.087, 5.067]}, "what_explains_them_in_r²SCAN+rVV10": {"angles_deg": [90.0, 90.0, 97.9], "volume_per_cation_site_A3": 33.95, "density_g_per_cm3": 7.282, "by_element": {"Al": {"coordination": 5.0, "bond_A": 1.892, "bader_charge_e": 2.59, "mean_born_charge_e": 3.3, "shift_against_O_pm_per_MV_per_cm": 0.62}, "Hf": {"coordination": 6.3, "bond_A": 2.108, "bader_charge_e": 2.72, "mean_born_charge_e": 5.23, "shift_against_O_pm_per_MV_per_cm": 0.63}, "Zr": {"coordination": 6.3, "bond_A": 2.12, "bader_charge_e": 2.68, "mean_born_charge_e": 5.32, "shift_against_O_pm_per_MV_per_cm": 0.66}, "V": {"coordination": 4.4, "bond_A": 1.803, "bader_charge_e": 2.36, "mean_born_charge_e": 5.38, "shift_against_O_pm_per_MV_per_cm": 0.59}, "O": {"coordination": 2.9, "bond_A": 2.042, "bader_charge_e": -1.33, "mean_born_charge_e": -2.55}}, "largest_shear_stress_that_the_held_shape_leaves_GPa": 1.4, "effective_polar_frequency_per_cm": 337, "ions'_part_of_the_permittivity_33": {"linear": 16.9, "between fields of ±1 MV/cm": 17.0}}}}, "changes": {"from": "Hf0.5Zr0.5O2, stress-free", "the polar phase's mean static permittivity": {"r²SCAN+rVV10": 19.4, "PBEsol": 8.3, "LDA": 9.4, "methods_agree_on_the_sign": "yes"}, "the polar phase's e33, in C/m²": {"r²SCAN+rVV10": -0.16, "PBEsol": 1.04, "LDA": -0.05, "methods_agree_on_the_sign": "no"}, "the polar phase's d33 with its plane clamped, in pm/V": {"r²SCAN+rVV10": -0.5, "PBEsol": 2.64, "LDA": -1.22, "methods_agree_on_the_sign": "no"}, "the tetragonal phase's mean static permittivity": {"r²SCAN+rVV10": -32.4, "r²SCAN": -49.4, "PBEsol": -34.5, "LDA": -16.7, "HSE06": -36.0, "methods_agree_on_the_sign": "yes"}, "the monoclinic phase's mean static permittivity": {"r²SCAN+rVV10": 2.1, "r²SCAN": 2.0, "PBEsol": 2.1, "LDA": 2.5, "HSE06": 2.0, "methods_agree_on_the_sign": "yes"}}, "r²SCAN+rVV10_structure_of_the_polar_phase": {"cell_A": [[10.568, 0.0, 0.0], [0.0, 9.948, 0.0], [0.0, 0.0, 10.05]], "fractional_positions": {"Al": "0.9721 0.0042 0.0001; 0.5082 0.7393 0.7210; 0.4801 0.5028 0.4891", "Hf": "0.9850 0.9969 0.5046; 0.0132 0.7644 0.2513; 0.9930 0.5002 0.5001; 0.0112 0.2474 0.7546; 0.7297 0.7547 0.4993; 0.7373 0.2717 0.5083; 0.5153 0.7590 0.2515; 0.4732 0.4910 0.0024; 0.5144 0.2567 0.7503; 0.2641 0.0002 0.2431; 0.2296 0.7551 0.0105; 0.2346 0.7654 0.5003; 0.2263 0.2538 0.0021", "Zr": "0.0071 0.7611 0.7547; 0.9795 0.4885 0.0069; 0.0198 0.2541 0.2560; 0.7613 0.9887 0.7488; 0.7692 0.9933 0.2447; 0.7292 0.7475 0.9983; 0.7600 0.4885 0.2641; 0.7334 0.2615 0.0040; 0.4832 0.9699 0.9812; 0.4888 0.9905 0.5103; 0.2604 0.9916 0.7553; 0.2690 0.4900 0.2623; 0.2492 0.2698 0.5142", "V": "0.7864 0.4957 0.7415; 0.5272 0.2326 0.2288; 0.2885 0.5140 0.7403", "O": "0.8432 0.8401 0.8628; 0.8868 0.8569 0.6202; 0.8619 0.8568 0.3726; 0.8985 0.8705 0.1168; 0.9401 0.5827 0.8203; 0.8195 0.5932 0.5885; 0.9293 0.5956 0.3321; 0.8140 0.5905 0.0828; 0.8412 0.3643 0.8692; 0.9081 0.3667 0.6265; 0.8695 0.3562 0.3808; 0.8845 0.3523 0.1297; 0.9284 0.0855 0.8389; 0.8269 0.1040 0.5880; 0.9260 0.0948 0.3333; 0.8193 0.0950 0.0750; 0.5874 0.8384 0.8575; 0.6362 0.8908 0.6185; 0.6125 0.9041 0.3687; 0.6390 0.8919 0.1125; 0.6970 0.5981 0.8317; 0.5664 0.6485 0.5743; 0.6836 0.6677 0.3208; 0.5657 0.6481 0.0806; 0.5804 0.3568 0.9068; 0.6760 0.3782 0.6753; 0.6244 0.4199 0.4185; 0.6317 0.3819 0.1478; 0.6674 0.1290 0.8489; 0.5799 0.1591 0.5785; 0.6761 0.1780 0.3172; 0.5621 0.1436 0.0919; 0.3399 0.8611 0.8836; 0.3914 0.8483 0.6335; 0.3628 0.8769 0.3779; 0.3901 0.8517 0.1252; 0.4378 0.6001 0.8172; 0.3195 0.5962 0.5859; 0.4303 0.6064 0.3409; 0.3156 0.5878 0.0825; 0.3350 0.3802 0.8723; 0.4181 0.3818 0.6292; 0.3678 0.3768 0.3940; 0.3950 0.3432 0.1365; 0.4277 0.0925 0.8241; 0.3299 0.0973 0.5805; 0.4389 0.1208 0.3196; 0.3209 0.0868 0.0679; 0.0911 0.8840 0.8961; 0.1355 0.8939 0.6325; 0.1110 0.8960 0.3835; 0.1500 0.8761 0.1446; 0.1920 0.6297 0.8208; 0.0722 0.6629 0.5771; 0.1795 0.6573 0.3330; 0.0655 0.6527 0.0780; 0.0820 0.3600 0.9003; 0.1679 0.3998 0.6578; 0.1190 0.3931 0.3917; 0.1388 0.3861 0.1374; 0.1795 0.1539 0.8273; 0.0776 0.1599 0.5785; 0.1891 0.1618 0.3320; 0.0701 0.1334 0.0857"}}, "notes_on_the_results": {"doubts": ["The polar phase's ions don't respond linearly to fields of ±1 MV/cm in r²SCAN+rVV10, so its linear values may hold only for much smaller ones.", "The methods disagree widely on the polar phase's e33, in C/m²: from -1.68 to -0.4.", "In every method the tetragonal cell has distorted with the cell's own period, and only 23 to 42% of the Hf and Zr that could have eight bonds keep them. That can halve its permittivity."]}, "run_times": ["one phase's search with PET-MAD, and its r²SCAN+rVV10 relaxations in our DFT code, 6 runs (96 atoms): 154 to 954 s each on 8 vCPUs (AMD EPYC, Intel Xeon).", "r²SCAN+rVV10 relaxations and responses to fields and strains, for 3 phases, in our DFT code (96 atoms): 3,413 s on 16 vCPUs (AMD EPYC).", "the phases relaxed again in r²SCAN, in our DFT code, with steps from PET-MAD (96 atoms): 798 s on 8 vCPUs (Intel Xeon).", "r²SCAN relaxations and responses to fields and strains, for 2 phases, in our DFT code (96 atoms): 1,003 s on 16 vCPUs (AMD EPYC).", "the phases relaxed again in PBEsol, in our DFT code, with steps from PET-MAD (96 atoms): 132 s on 8 vCPUs (Intel Xeon).", "PBEsol relaxations and responses to fields and strains, for 3 phases, in our DFT code (96 atoms): 1,173 s on 16 vCPUs (AMD EPYC).", "the phases relaxed again in LDA, in our DFT code, with steps from PET-MAD (96 atoms): 287 s on 8 vCPUs (Intel Xeon).", "LDA relaxations and responses to fields and strains, for 3 phases, in our DFT code (96 atoms): 1,275 s on 16 vCPUs (AMD EPYC).", "HSE06 relaxations and responses to fields and strains, for 3 phases, in our DFT code (96 atoms): 484 s on one H100."]}